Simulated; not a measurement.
{"formula": "ScZr3Ni2", "space_group": "Pmc2_1", "property": "Bader charges", "method": {"name": "r²SCAN, with Bader's analysis of the density", "program": "our DFT code", "known_error": "In our tests on over 100 crystals, our DFT code's and VASP's mean charges of an element differed by 0.01 e in the median, and by about 0.3 e at most, in perchlorates, where our DFT code's match a calculation with all the electrons."}, "notes": ["Sites are numbered by element in the order of the structure's list, and are given only where an element's atoms differ by 0.05 e or more.", "A Bader charge is not an oxidation state: in a salt it's usually smaller, and in an alloy it also counts how the atoms share the space.", "Our own script averages the atoms' charges, and gives any maximum of the density on a bond between two like atoms of a non-metal or metalloid to those atoms.", "Electrons between the atoms, as in an electride, count as an atom's unless the density has a maximum there."], "structure": {"cell": {"a": 3.313, "b": 8.763, "c": 7.918}, "sites": [["Sc", "2a", 0, 0.0764, 0], ["Zr", "2a", 0, 0.2805, 0.3501], ["Zr", "2b", 0.5, 0.2086, 0.664], ["Zr", "2b", 0.5, 0.4385, 0.023], ["Ni", "2a", 0, 0.4178, 0.7472], ["Ni", "2b", 0.5, 0.0687, 0.284]], "relaxed_in": "r²SCAN", "starting_structure": "a calculated one from the Alexandria database"}, "values": {"mean_charges_e": {"Sc": 1.44, "Zr": 0.85, "Ni": -2.0}, "charges_of_unlike_sites_e": {"Zr1": 0.76, "Zr2": 0.75, "Zr3": 1.05, "Ni1": -1.97, "Ni2": -2.03}, "mean_basin_volumes_Å3": {"Sc": 12.5, "Zr": 18.7, "Ni": 23.1}}, "ground_state": {"method": "r²SCAN", "program": "our DFT code", "energy_above_hull_meV_per_atom": 72, "magnetic_order": "none"}, "run_times": {"this_property": ["Our DFT code, r²SCAN single point with Bader charges (12 atoms, 400 k-points): 35 s on 16 vCPUs (AMD EPYC)."]}}